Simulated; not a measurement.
{"stack_from_the_bottom_up": "C54 TiSi2(001) | 4 atomic planes of Ru(0001) | C54 TiSi2(001)", "subject": "The electrical resistance and the adhesion of a thin crystalline layer between two conductors, as at the floor of a via in a chip's wiring.", "series": ["Conductors on both sides of 4 atomic planes of Ru(0001) (what changes is the conductor, and with it the match of the lattices)", "Liners between two crystals of C54 TiSi2(001) (what changes is the liner, which is one sheet, a film of about 1 nm, or a few such films)"], "method": {"structure": "Plane-wave PAW r²SCAN in our DFT code, at 0 K, with a smooth cutoff centred on 450 eV and no spin–orbit coupling. The slab has 42 atoms and 19 Å², with vacuum beyond it and a dipole correction. Its crystals share one plane lattice, at which each bulk was relaxed along the normal. Each lead's outer planes keep that bulk's spacing, and the upper ones move as one block. The rest was relaxed with 36 k-points in the plane and 0.2 eV of Gaussian smearing, without spin.", "search": "The learned potentials PET-MAD-XS and PET-MAD proposed forms, in 360 relaxations and short anneals. Those varied each crystal's translation and twin, and the number of each lead's atoms at its face (by whole formula units), which come from or go to its bulk. 2 of 2 independent searches ended within 0.01 J/m² of PET-MAD's lowest. r²SCAN relaxed 3 forms, and the lowest that kept both leads' crystals whole is given, whose start PET-MAD had put 0.23 J/m² over its own. The faces, their terminations and orientation, and the repeat were chosen, and not searched. The interfaces were kept sharp, so mixing and reaction weren't tried.", "resistance": "Landauer transmission at zero bias between two semi-infinite perfect crystals, from plane-wave PAW DFT in our DFT code, in r²SCAN, PBEsol and LAK (the meta-GGA of Lebeda, Aschebrock and Kümmel), all on one structure. The junction's potential comes from a slab of 75 atoms, with about 15 Å or more of each crystal, k-points that span 38 Å or more, a Gaussian smearing of 0.1 eV and no search for lower electronic states. Each crystal's potential comes from a bulk run of its own. The plane waves fade out smoothly around 450 eV in r²SCAN, 360 eV in PBEsol and 570 eV in LAK. The conductance per area, G, is averaged over the electrons' energies at 300 K, with the atoms at rest, and is summed over 244 inequivalent k-points in r²SCAN, on a fixed mesh of 22×22. With G₁ and G₂ the perfect crystals' ballistic conductances, the specific resistance is 1/G − (1/G₁ + 1/G₂)/2, a formula that takes the arriving electrons' directions to be randomised. 1 fΩ m² is 10⁻¹⁵ Ω m².", "adhesion": "The work of adhesion parts two materials. A bare lead is left with a perfect, pure face, for which any atoms come from or go to its bulk, and a film stays on its other side. The stack has the same layers from both ends, so only its upper side was parted. Each half keeps the stack's plane lattice, and was shaken and relaxed by r²SCAN, with no search for reconstructions. The energies are single points with 84 k-points and 0.15 eV of smearing, extrapolated to none, each with a search for lower electronic states, which tries other magnetic orders in r²SCAN only. PBEsol and RPBE use r²SCAN's structures, scaled evenly to their own mean volume of the two leads."}, "checks_and_errors": {"resistance": "This method missed its lab check. On sharp joins of 27 pairs of elemental metals, the main method differed from the resistances measured in cold, mostly sputtered multilayers by a factor of 1.8 on average, with 16 too high, and several off by over threefold. A magnet counted by a quarter of the sum of its two spins' resistances. Without the 4 pairs that mix most in those samples the mean factor was 1.6. Where two pairs' measurements differ by over 75%, it ordered them rightly 83% of the time. Through a layer of h-BN it was many orders of magnitude under the one measurement, whose transferred sheet may not have been in clean contact. We found no usable measurement for a conducting liner, a residue or a compound's join. As a second code, SIESTA with TBtrans repeated 88 of our smaller junctions in PBEsol, on the same structures and by the same formula. Of those, 53 had a liner or residue, and 81 were drawn at random. It gave no result on 2 more. It hadn't finished 2 more. Our DFT code's whole resistance differed from SIESTA's by a median 1.9%, and by at most 17%.", "adhesion": "Works of adhesion missed our lab check, on 12 similar pairs, nearly all with Cu. Clean cells at 0 K differed from the measurements, most of which were made hot, by 99% of their size on average (10 too high).", "our_tests_of_these_stacks": "In 12 stacks, longer leads with refined k-points moved the resistance by under 4%, but by 9% through graphene. In eight, denser k-points moved the work by under 1%. Relaxing 4 Å more of each lead moved the work by up to 3%, and the resistance by up to 4% in six joins and by 5, 9 and 21% through three crystalline films. In 11 such stacks drawn at random, a search of twice the effort from another seed found a form over 0.01 J/m² lower once, by 0.08 J/m². The match matters more: Mo(001) | TiN(001) | Mo(001) had about three times the resistance and twice the adhesion with Mo[100] along TiN[110], atom for atom, as with their cube axes aligned, at 8:9 cells. ", "limits": "The film has no vacancies or grain boundaries, and its atoms are at rest, so it lacks a real film's own resistivity, and its resistance needn't rise with its thickness. A real liner is often amorphous, off its formula or oxidised. A small repeat has no widely spaced misfit dislocations, and fixes the crystals' orientation and strain."}, "layers_in_r²SCAN": {"lower TiSi2": {"crystal": "C54", "axes_of_its_indices_A": [4.8, 8.2, 8.5], "surface_cells": 1, "principal_strains_in_the_plane_percent": [-0.5, -0.7], "strain_along_the_normal_percent": 0.2}, "Ru": {"crystal": "hcp", "surface_cells": 3, "principal_strains_in_the_plane_percent": [1.4, 0.9], "height_from_its_lowest_atom_to_its_highest_A": 6.76, "mean_and_largest_distance_of_an_atom_from_its_crystal's_site_A": [0.07, 0.2], "least_angle_between_its_closest_rows_and_those_of_the_crystal_below_deg": 0}, "upper TiSi2": {"crystal": "C54", "axes_of_its_indices_A": [4.8, 8.2, 8.5], "surface_cells": 1, "principal_strains_in_the_plane_percent": [-0.5, -0.7], "strain_along_the_normal_percent": 0.2, "least_angle_between_its_closest_rows_and_those_of_the_crystal_below_deg": 0}, "atoms_added_to_the_lower_and_the_upper_lead's_perfect_face": [0, 0]}, "resistance": {"by_method": {"r²SCAN": {"specific_resistance_fOhm_m2": 2.12, "conductance_per_fOhm_m2": 0.2527, "perfect_crystal's_ballistic_conductance_per_fOhm_m2": 0.544, "percent_of_channels_reflected": 53.5, "change_in_the_resistance_on_every_other_k_point_percent": 1.1}, "PBEsol": {"specific_resistance_fOhm_m2": 2.08, "conductance_per_fOhm_m2": 0.2554, "perfect_crystal's_ballistic_conductance_per_fOhm_m2": 0.543, "percent_of_channels_reflected": 53.0, "change_in_the_resistance_on_every_other_k_point_percent": 0.7}, "LAK": {"specific_resistance_fOhm_m2": 2.16, "conductance_per_fOhm_m2": 0.2508, "perfect_crystal's_ballistic_conductance_per_fOhm_m2": 0.547, "percent_of_channels_reflected": 54.2, "change_in_the_resistance_on_every_other_k_point_percent": 1.3}}, "range_across_methods_as_percent_of_their_mean": 3.9, "what_it_adds_to_a_via_of_10_by_10_nm_in_r²SCAN_ohm": 21.2}, "adhesion": {"Ru | upper TiSi2": {"work_of_adhesion_J_m2": {"r²SCAN": 4.92, "PBEsol": 5.16, "RPBE": 4.21}, "work_functions_of_the_parted_faces_in_r²SCAN_eV": {"lower half": 4.91, "upper half": 3.7}}}, "with_copper_for_comparison": {"Cu(111) | 4 atomic planes of Ru(0001) | Cu(111)": {"specific_resistance_fOhm_m2": {"r²SCAN": 1.09, "PBEsol": 1.11, "LAK": 1.06}, "work_of_adhesion_J_m2": {"r²SCAN": 3.29, "PBEsol": 3.53, "RPBE": 2.54}}}, "bonds_and_charges_in_r²SCAN": {"lower TiSi2 | Ru": {"spacing_of_the_two_first_layers_A": 2.06, "their_ranges_of_heights_A": [0.06, 0.27], "pairs_of_the_two_materials": {"Si-Ru": {"shortest_A": 2.36, "within_3.07_A": {"per_nm2": 20.6, "mean_A": 2.42}}, "Ti-Ru": {"shortest_A": 2.58, "within_3.48_A": {"per_nm2": 20.6, "mean_A": 2.81}}}, "atoms_at_the_interface": {"lower TiSi2": {"Si": {"atoms": 2, "mean_bader_charge_e": -0.14}, "Ti": {"atoms": 1, "mean_bader_charge_e": 1.32}}, "Ru": {"Ru": {"atoms": 3, "mean_bader_charge_e": -0.35}}}}, "Ru | upper TiSi2": {"spacing_of_the_two_first_layers_A": 2.06, "their_ranges_of_heights_A": [0.27, 0.06], "pairs_of_the_two_materials": {"Ru-Si": {"shortest_A": 2.36, "within_3.07_A": {"per_nm2": 20.6, "mean_A": 2.42}}, "Ru-Ti": {"shortest_A": 2.58, "within_3.48_A": {"per_nm2": 20.6, "mean_A": 2.81}}}, "atoms_at_the_interface": {"Ru": {"Ru": {"atoms": 3, "mean_bader_charge_e": -0.35}}, "upper TiSi2": {"Ti": {"atoms": 1, "mean_bader_charge_e": 1.32}, "Si": {"atoms": 2, "mean_bader_charge_e": -0.14}}}}, "the leads' deeper relaxed planes": {"lower TiSi2": {"Si": {"atoms": 4, "mean_bader_charge_e": -0.63}, "Ti": {"atoms": 2, "mean_bader_charge_e": 1.25}}, "upper TiSi2": {"Ti": {"atoms": 2, "mean_bader_charge_e": 1.25}, "Si": {"atoms": 4, "mean_bader_charge_e": -0.63}}}, "net_bader_charge_e_per_nm2": {"lower TiSi2": 5.2, "Ru": -10.5, "upper TiSi2": 5.2}}, "structure": {"about": "The relaxed slab. Its first 6 atoms and its next 6 are perfect crystal, which the lower and the upper lead continue.", "cell_A": [[4.733, 0.0, 0.0], [2.3522, 4.107, 0.0], [0.0, 0.0, 41.0]], "atoms_A": [["Si", 2.392, 1.387, 8.634], ["Si", 4.693, 2.72, 8.634], ["Ti", 0.0, 0.0, 8.634], ["Si", 3.517, 0.667, 6.5], ["Si", 3.568, 3.44, 6.5], ["Ti", 1.176, 2.054, 6.5], ["Ti", 3.912, 4.051, 32.033], ["Si", 6.253, 2.665, 32.033], ["Si", 3.952, 1.331, 32.033], ["Ti", 2.736, 1.998, 34.167], ["Si", 5.128, 3.384, 34.167], ["Si", 5.077, 0.611, 34.167], ["Si", 3.475, 0.741, 15.095], ["Si", 3.626, 3.397, 15.101], ["Ti", 1.177, 2.057, 15.045], ["Si", 5.942, 3.46, 12.919], ["Si", 1.154, 0.654, 12.921], ["Ti", 3.548, 2.058, 12.91], ["Si", 2.315, 2.72, 10.784], ["Si", 4.771, 1.384, 10.783], ["Ti", 2.366, -0.001, 10.786], ["Ru", 2.344, 1.311, 17.225], ["Ru", 4.694, 2.704, 17.226], ["Ru", 2.323, 4.063, 16.956], ["Ru", 3.941, 1.344, 19.291], ["Ru", 1.572, 2.722, 19.286], ["Ru", 3.918, 4.083, 19.312], ["Ru", 2.345, 1.337, 21.381], ["Ru", 4.709, 2.715, 21.376], ["Ru", 2.35, 4.083, 21.356], ["Ru", 3.955, 1.355, 23.441], ["Ru", 1.572, 2.748, 23.443], ["Ru", 3.945, 4.102, 23.711], ["Ti", 2.736, 1.998, 25.622], ["Si", 5.17, 3.312, 25.572], ["Si", 5.019, 0.656, 25.566], ["Ti", 5.099, 1.994, 27.757], ["Si", 2.705, 0.593, 27.748], ["Si", 2.76, 3.399, 27.746], ["Ti", 6.279, 4.053, 29.881], ["Si", 1.597, 1.331, 29.883], ["Si", 3.874, 2.668, 29.883]]}, "run_times": ["r²SCAN relaxation of a bulk crystal, in our DFT code (6 atoms): 24 s on 16 vCPUs (AMD EPYC).", "r²SCAN relaxation of a bulk crystal, in our DFT code (2 atoms): 7 s on 8 vCPUs (AMD EPYC).", "r²SCAN relaxation of the bulk crystals on their common plane lattice, in our DFT code (6 atoms): 70 s on 16 vCPUs (AMD EPYC).", "search for the stack's forms with the learned potentials PET-MAD-XS and PET-MAD, 2 runs (42 atoms): 191 to 213 s each on 16 vCPUs (AMD EPYC).", "r²SCAN relaxation of the stack, in our DFT code, 3 runs (42 atoms): 127 to 177 s each on 16 vCPUs (AMD EPYC).", "r²SCAN single point, in our DFT code (42 atoms): 34 s on one H200.", "r²SCAN relaxation of one of the parted halves, in our DFT code, 2 runs (15 to 27 atoms): 25 to 65 s each on 16 vCPUs (AMD EPYC).", "r²SCAN single point, in our DFT code, 2 runs (15 to 27 atoms): 132 to 397 s each on 16 vCPUs (AMD EPYC).", "PBEsol relaxation of a bulk crystal, in our DFT code (6 atoms): 32 s on 16 vCPUs (AMD EPYC).", "PBEsol single point, in our DFT code, 2 runs (15 to 27 atoms): 47 to 165 s each on 16 vCPUs (AMD EPYC).", "RPBE relaxation of a bulk crystal, in our DFT code (6 atoms): 37 s on 16 vCPUs (AMD EPYC).", "RPBE single point, in our DFT code, 2 runs (15 to 27 atoms): 65 to 184 s each on 16 vCPUs (AMD EPYC).", "PBEsol single point, in our DFT code (42 atoms): 32 s on one H200.", "RPBE single point, in our DFT code (42 atoms): 18 s on one H200.", "r²SCAN transmission in our DFT code (75 atoms): 377 s on 16 vCPUs (AMD EPYC).", "PBEsol transmission in our DFT code (75 atoms): 355 s on 16 vCPUs (AMD EPYC).", "LAK transmission in our DFT code (75 atoms): 611 s on 16 vCPUs (AMD EPYC)."]}